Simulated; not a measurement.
{"formula": "Li2BaPa2O7", "space_group": "I4/mmm", "property": "refractive index and optical absorption", "method": {"name": "r²SCAN by independent particles, moved to HSE06's gap, without excitons, local fields, phonons or spin–orbit coupling", "program": "dft", "known_error": "In our tests on 54 crystals with direct gaps over 1.2 eV, it missed the refractive index measured below the gap by 3% on average, while Abbe numbers were about a quarter too high, and absorption near the edge was often only half the measured."}, "notes": ["If p, d or f levels of Pa form a band edge, spin–orbit coupling mixes them, which can brighten a weak or forbidden transition, though not one that parity forbids. r²SCAN misplaces the f levels of Pa, so the transitions from or to them are unreliable.", "The onsets share the error of HSE06's gap. In our three tests on gaps that end in an empty f level, HSE06 without spin–orbit coupling lay 0 to 1.1 eV above the measured optical gap.", "Coordinates of k are in the reciprocal axes of the conventional cell.", "The remaining notes are on the crystal's structure and ground state.", "Few compounds of Pa have been made, so a missing competing phase is likelier than usual.", "Where empty 5f levels set the gap, that in r²SCAN can be far narrower than a hybrid functional's, and we haven't tested it against measurement.", "With spin–orbit coupling a gap in r²SCAN is usually too narrow, so it needn't be nearer the real one than the gap without."], "caution": "Some of these results are doubtful; see the notes after them.", "structure": {"cell": {"a": 4.348, "c": 19.028}, "sites": [["Li", "4d", 0, 0.5, 0.25], ["Ba", "2a", 0, 0, 0], ["Pa", "4e", 0, 0, 0.3824], ["O", "2b", 0, 0, 0.5], ["O", "4e", 0, 0, 0.2743], ["O", "8g", 0, 0.5, 0.1044]], "relaxed_in": "r²SCAN", "starting_structure": "a calculated one from the Alexandria database"}, "values": {"refractive_index_at_long_wavelengths": 1.93, "electronic_permittivity": 3.71, "refractive_index_at_589_nm": 1.96, "refractive_index_at_589_nm_by_polarisation": {"across c": 1.94, "along c": 1.99}, "birefringence_at_long_wavelengths": 0.047, "birefringence_at_589_nm": 0.049, "abbe_number": 38, "onset_of_direct_absorption_at_1_per_μm_eV": 5.36, "onset_above_band_gap_eV": 0.34, "onset_of_direct_absorption_at_10_per_μm_eV": 5.76, "direct_absorption_at_589_nm_per_μm": 0, "efficiency_of_an_ideal_solar_cell_0.5_μm_thick_by_direct_absorption_percent": 0.0}, "ground_state": {"method": "r²SCAN", "program": "dft", "energy_above_hull_meV_per_atom": 56, "magnetic_order": "none"}, "notes_on_the_results": {"notes": ["Every transition is moved up by 1.51 eV, which makes the least direct gap 5.03 eV, as in HSE06. That is also its band gap.", "The transition across r²SCAN's least direct gap, at the zone-boundary point k = (0, 0, 1), is forbidden or nearly so: its Kane energy 2|p|²/m is under 0.01 eV. The first transition at that point whose mean Kane energy is 1 eV or more lies 2.30 eV higher.", "Direct absorption that is under 1 per μm, but can still matter in a thick piece, begins at the least direct gap of 5.03 eV.", "The polarisations' onsets lie close together: their spread, from where one reaches 1 per μm to where all do, is 0.04 eV.", "Up to 12 eV, the mean ε₂, smoothed by 0.1 eV, has peaks of 4.1 at 6.8 eV, 5.3 at 10.2 eV and 4.2 at 10.9 eV.", "Spin–orbit coupling, which is left out, narrows the least direct gap by 0.50 eV, and may move the onsets by as much."]}, "run_times": {"this_property": ["HSE06 single point with band energies (12 atoms, 25 k-points, bands at 4 k-points): 26 s on 16 vCPUs (AMD EPYC).", "r²SCAN single point with independent-particle optics (12 atoms, 100 k-points, 50-point k-mesh for the optics, 110 bands, k·p interpolation between the k-points): 43 s on 4 vCPUs (AMD EPYC).", "r²SCAN single point with independent-particle optics (12 atoms, 100 k-points, 1 k-point for the optics, 51 empty bands): 19 s on 4 vCPUs (Intel Xeon).", "Together these used 11 vCPU-minutes."]}}